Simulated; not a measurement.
{"formula": "Cd3SiO5", "space_group": "P4/nmm", "property": "point defect", "of": {"defect": "Al on Si's site"}, "method": {"name": "r²SCAN supercell at one k-point, searched from several starting structures in PBEsol, corrected for its size, and set against HSE06's band edges", "program": "VASP 6.6.1, with our DFT code for the band edges and the permittivity, and pydefect 0.10.1 for the correction", "known_error": "Twenty-four acceptors' levels were 0.26 eV from measured ones on average, and mostly too deep; formation energies were 0.5 eV off for Schottky and Frenkel pairs, nearly all in halides, and a like calculation of neutral oxygen vacancies was 0.8 eV off."}, "notes": ["Charges from +1 to −1 were calculated, in a supercell of 72 atoms whose images lie 10.0 Å apart. There, at one mean-value k-point, away from Γ, VASP relaxed nine defect structures with PBEsol, and then, with r²SCAN, the best at each charge that the defect held. A relaxation stops, often at its first step in the second functional, once it is predicted to gain under 4 meV more in the first or 8 meV in the second, and that gain is counted. One that runs out of steps may have up to 50 meV left. The size correction (after Kumagai and Oba) uses a static permittivity of 9.4 to 19.2 by axis.", "O₂ is taken as no richer than at 1000 K and 1 bar, and all else is at 0 K.", "The remaining notes are on the crystal's structure and ground state.", "The gap of an oxide of Zn, Cd, In or tetravalent Sn in r²SCAN is often half the real one."], "caution": "Some of these results are doubtful; see the notes after them.", "structure": {"origin_choice": 2, "cell": {"a": 6.827, "c": 4.997}, "sites": [["Cd", "2c", 0.25, 0.25, 0.4647], ["Cd", "4d", 0, 0, 0], ["Si", "2b", 0.75, 0.25, 0.5], ["O", "2c", 0.25, 0.25, 0.8938], ["O", "8i", 0.25, 0.5607, 0.3008]], "relaxed_in": "r²SCAN", "starting_structure": "a calculated one from the Materials Project"}, "values": {"host_band_gap_eV": 2.52, "stable_charges": [-1], "further_charges_may_be_stable": true, "transition_levels": [], "formation_energy_with_fermi_level_at_valence_band_top_eV": {"-1": 2.64}, "formation_energy_with_fermi_level_in_mid_gap_eV": 1.38, "growth_for_these_energies": {"favours_the_defect": "most", "chemical_potentials_from_elements_at_0_K_eV": {"Al": -6.62, "Si": -7.28}, "in_equilibrium_with": ["O₂ gas at 1000 K and 1 bar", "solid CdO from the Materials Project", "solid Cd₂SiO₄ from the Materials Project", "solid Al₂O₃ from the Materials Project"]}}, "ground_state": {"method": "r²SCAN", "program": "our DFT code", "energy_above_hull_meV_per_atom": 1, "magnetic_order": "none"}, "notes_on_the_results": {"notes": ["Aligned by the mean electrostatic potential, HSE06's valence-band top lies 0.70 eV below r²SCAN's, and its conduction-band bottom 0.27 eV above r²SCAN's, whose gap is 1.54 eV with the supercell's settings. Unless it is said below, a deep level stays put while those edges move, so its depth changes by that edge's shift.", "It isn't known whether the defect can turn positive.", "At a charge of −1, it has 4 O at 1.74 Å, where Si had 4 O at 1.63 Å. At a charge of 0 the defect has the localised hole. It is shared by two O, which close from 2.72 to 2.49 Å and hold 30% of its orbital each.", "At a charge of +1 it or the atoms near it can rearrange, but the best such structure that was found misses being stable by 0.02 eV where it comes nearest: it has 4 O at 1.68 to 1.81 Å, where Si had 4 O at 1.63 Å, and lies 0.3 Å off the site, and two O have formed a bond of 1.55 Å.", "The following capture's numbers are only for information, and aren't settled, since the energy of one of its two charges isn't. At a charge of 0 the defect can capture an electron from the conduction-band bottom, which frees 1.97 eV. The atoms then move, by 2.2 amu^½ Å in mass-weighted distance, and give 0.75 eV to phonons, so the emission peaks at 1.22 eV. Of that relaxation, 0.33 eV is the correction for the cell's size, mostly for the ions' polarisation beyond it. The motion and its forces are only those within the cell. By the forces that set off that motion, the phonons' mean energy is 56 meV, and so the Huang–Rhys factor is 13. That makes the band 0.48 eV wide at half its height in the cold, and 0.54 eV at 300 K. The two states' parabolas cross 0.50 eV up, which is the classical barrier to capture without light. Any error in HSE06's gap passes into these energies.", "A hole traps itself beside it by 0.55 eV, and in the perfect crystal by 0.40 eV, so the defect hardly binds it, and the energy and levels at a charge of 0 aren't counted.", "These numbers aren't settled, and are only for information. With the Fermi level at the valence-band top, the formation energy came out at 2.11 eV at a charge of +1 and 2.09 eV at 0. A localised carrier's energy is from an orbital of the distorted cell without it, and moves with its band edge from r²SCAN to HSE06. Counted from the valence-band top, the runs put the level (0/−1) at 0.55 eV.", "Only the nearest neighbours are listed, so longer bonds may be left out. HSE06 often makes so wide a gap too narrow, by a few tenths of an eV or, in the widest, by over 2 eV, so levels may lie further from one edge or both than is given, and one just inside the true gap may be missed. The edges' error also passes into the formation energies of charged states, and of those with a shallow or localised carrier."]}, "run_times": {"this_property": ["Our DFT code, r²SCAN single point (18 atoms, 48 k-points): 8 s on 4 vCPUs (Intel Xeon 6975P-C).", "Our DFT code, HSE06 single point with band energies (18 atoms, 54 k-points, bands at 1 k-point): 34 s on 16 vCPUs (AMD EPYC).", "Our DFT code, r²SCAN single point with band energies (18 atoms, 108 k-points, bands at 4 k-points): 18 s on 4 vCPUs (AMD EPYC).", "Our DFT code, r²SCAN DFPT Γ-point phonons, permittivity and Born charges with their ground state (18 atoms, 72 k-points, further k-points of its own for the field's response): 83 s on 16 vCPUs (AMD EPYC).", "pydefect, finite-size charge corrections, 12 runs: 2 to 3 s each on 4 vCPUs, summing to 31 s.", "Its runs, timed or not, include those on the perfect crystal, and any on an element, but not those behind its hull of competing phases."]}}